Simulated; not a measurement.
{"formula": "Li4SnIrO6", "space_group": "C2", "property": "relaxed structure and formation energy", "method": {"name": "r²SCAN", "program": "Our DFT code, and our DFT code for spin–orbit coupling, in r²SCAN's locally collinear form", "known_error": "On oxides and halides in our tests, it missed measured formation enthalpies by 0.07 eV per atom and volumes by 1% on average. Its competing phases and elements may have used any of our builds. Put on one zero, their energies agreed within 0.13 meV per atom in nine of ten, but about one magnetic run in fifty ended in another state."}, "notes": ["A learned potential took the relaxation's first steps, and DFT finished it. No distortion of lower symmetry was looked for, except any that an order of spins or orbitals brings, so the crystal may be unstable against one.", "The values with spin–orbit coupling rest on a further run, with no atom moved and the spins started along c. All the others leave it out. In our tests on six compounds, our DFT code and VASP differed by 0.01 eV per atom on average in the coupling's effect on the formation energy.", "The hull is built from a list of measured and predicted phases of these elements, in the same method. Most of those were relaxed by a learned potential and then loosely by DFT, which in a few left the potential's cell as it was.", "In our tests the cohesive energies of 22 transition metals missed by 0.4 eV per atom on average, and a compound carries its elements' errors in proportion.", "A label such as Li1 counts that element's sites, in the structure's order.", "Our list of phases has no other structure of this formula, so none was compared.", "Its gap is called direct or indirect in the zone of the magnetic cell, which is twice as large as the crystal's primitive cell and folds its bands.", "The magnetic orders were compared without spin–orbit coupling, which is strong on Ir, and can change which is lowest.", "r²SCAN can choose the wrong magnetic order, or give one to a crystal that really has none."], "caution": "Some of these results are doubtful; see the notes after them.", "values": {"formation_energy_eV_per_atom": -1.787, "energy_above_hull_meV_per_atom": 22, "cohesive_energy_eV_per_atom": 4.6, "band_gap_eV": 0.35, "gap_is_direct": false, "least_direct_gap_eV": 0.42, "density_g_per_cm3": 6.25, "volume_Å3_per_atom": 9.63, "magnetic_order": "antiferromagnetic", "kind_of_order_is_decided_in_this_method": true, "net_moment_μB_per_formula_unit": 0.0, "formation_energy_with_spin_orbit_eV_per_atom": -1.8, "band_gap_with_spin_orbit_eV": 0.49, "dimensions_of_bonding": 3, "is_polar": true, "nearest_neighbours_Å": {"Ir–O": 1.98, "Li–O": 2.03, "Sn–O": 2.06}, "neighbours": {"Li1, Li2 and Li4": "6 O at 2.08 to 2.24 Å [LiO₆ octahedron, angles 81 to 102°]", "Li3": "6 O (2 at 2.03, 2 at 2.11 and 2 at 2.45 Å) [LiO₆ octahedron, uneven bonds, angles 80 to 98°]", "Sn": "6 O (2 at 2.06 and 4 at 2.08 Å) [SnO₆ octahedron, angles 84 to 94°]", "Ir": "6 O (2 at 1.98, 2 at 2.04 and 2 at 2.07 Å) [IrO₆ octahedron, angles 85 to 92°]", "O1 and O3": "1 Ir at 1.98 to 2.04 Å, 1 Sn at 2.08 Å and 4 Li at 2.08 to 2.45 Å", "O2": "4 Li at 2.03 to 2.19 Å, 1 Sn at 2.06 Å and 1 Ir at 2.07 Å"}, "shortest_distances_of_other_pairs_Å": {"Li–Li": 2.77, "Li–Ir": 2.87, "Li–Sn": 2.99, "Sn–Ir": 3.02}, "lowest_mixture_of_other_formulas": [{"formula": "Li2IrO3", "space_group": "C2/m", "share_of_atoms": 0.5, "formation_energy_eV_per_atom": -1.557, "structure_is_by_analogy": true}, {"formula": "Li2SnO3", "space_group": "C2/c", "share_of_atoms": 0.5, "formation_energy_eV_per_atom": -2.061}], "energy_above_that_mixture_meV_per_atom": 22}, "structure": {"cell": {"a": 5.264, "b": 9.075, "c": 5.132, "beta": 109.54}, "sites": [["Li", "2a", 0, 0, 0], ["Li", "2a", 0, 0.3168, 0], ["Li", "2a", 0, 0.622, 0], ["Li", "2b", 0, 0.1452, 0.5], ["Sn", "2b", 0, 0.8159, 0.5], ["Ir", "2b", 0, 0.4799, 0.5], ["O", "4c", 0.2282, 0.6452, 0.7335], ["O", "4c", 0.2484, 0.4751, 0.2622], ["O", "4c", 0.2425, 0.328, 0.7313]], "relaxed_in": "r²SCAN", "before_relaxation": {"source": "a calculated one from the Open Quantum Materials Database", "space_group": "C2", "cell": {"a": 5.255, "b": 9.095, "c": 5.121, "beta": 109.88}, "sites": [["Li", "2a", 0, 0, 0], ["Li", "2a", 0, 0.3178, 0], ["Li", "2a", 0, 0.6383, 0], ["Li", "2b", 0, 0.1541, 0.5], ["Sn", "2b", 0, 0.8203, 0.5], ["Ir", "2b", 0, 0.487, 0.5], ["O", "4c", 0.2338, 0.6504, 0.7401], ["O", "4c", 0.2435, 0.4828, 0.2634], ["O", "4c", 0.2458, 0.3293, 0.7373]]}}, "notes_on_the_results": {"notes": ["Through their 6 O, Li1 to Li3 each share edges with 8 Li, 2 Sn and 2 Ir, and corners with 2 Li (Li–O–Li 172 to 175°), 2 Sn and 2 Ir. Through its 6 O, Li4 shares edges with 6 Li, 3 Sn and 3 Ir, and corners with 6 Li (Li–O–Li 172 to 175°). Through its 6 O, Sn shares edges with 9 Li and 3 Ir, and corners with 6 Li. Through its 6 O, Ir shares edges with 9 Li and 3 Sn, and corners with 6 Li.", "The formation energy is relative to bcc Li, grey Sn, fcc Ir and O₂ molecules.", "Without a U, the gap in r²SCAN of a compound with moments on an open d shell can be several times too narrow.", "Spin–orbit coupling takes its largest spin moment from 0.48 to 0.16 μB.", "The two runs' gaps are 0.51 eV with the coupling and 0.37 eV without it, and the gap that is given adds that change to the ground state's own. The spins' common axis was held where it started, and another may be lower in energy.", "With spin–orbit coupling, Ir's spin density can point many ways within each atom, and r²SCAN has no unique form for that. The run with it takes the locally collinear form, which follows the spin's direction at each point. The gap and Ir's spin can depend strongly on that choice, and on the code. The projected form, which is our DFT code's default and takes only the spin along one axis, tends to give narrower gaps, and the multicollinear form wider ones. None is known to be the most accurate. We haven't tested this form's energies or densities of states against another code."]}, "run_times": {"relaxation_and_ground_state": ["The learned potential PET-MAD, first guess at the structure, which DFT may not use (12 atoms): 15 s on 4 vCPUs (AMD EPYC).", "Our DFT code, r²SCAN single point, 9 runs (12 atoms): from 14 s (5×5×5 k-mesh, light settings) to 29 s (150 k-points, spin-polarised, light settings) on 4 vCPUs (Intel Xeon), summing to 3.6 min.", "Our DFT code, r²SCAN single point, 9 runs (spin-polarised): from 8 s (12 atoms, 320 k-points) to 28 s (48 atoms, 36 k-points, light settings) on 16 vCPUs, summing to 2.2 min.", "Our DFT code, r²SCAN relaxation (12 atoms, 336 k-points, spin-polarised, 12 steps): 25 s on 16 vCPUs (AMD EPYC).", "Our DFT code, r²SCAN single point with band energies, 2 runs (24 atoms, 160 k-points, spin-polarised): 37 s (bands at 25 k-points) and 52 s (bands at 150 k-points) on 16 vCPUs (Intel Xeon).", "Our DFT code, r²SCAN single point with band energies (24 atoms, 60 k-points, bands at 13 k-points, spin-polarised): 2.0 min on 4 vCPUs (Intel Xeon).", "Our DFT code, r²SCAN+SOC single point with band energies (24 atoms, 60 k-points, bands at 13 k-points, with a search for the band edges over many further k-points): 9.0 min on 4 vCPUs (Intel Xeon).", "Together these used 2.1 vCPU-hours."]}}